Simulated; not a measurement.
{"material": "amorphous Si₈₄B₁₆ oxide", "family": "silicate glasses and oxynitrides", "design": {"base": "Si", "second": "B", "second_percent": 16, "third": null, "third_percent": 0, "fourth": null, "fourth_percent": 0, "nitrogen": 0}, "nominal_atomic_percent": {"B": 5.48, "O": 65.75, "Si": 28.77}, "method": "One cell of this glass, which learned potentials quenched from the melt and DFT then relaxed. One cell's values scatter about the glass's. Springs kept the hot anions from pairing. So fast a quench leaves more disorder than a real glass has, and the composition may really crystallise or unmix. VASP then calculated the cells in r²SCAN+rVV10 at one k-point, without spin. A learned potential proposes how the ions follow a strain or a field, and directions in which it slides are pinned. That can leave one cell's modulus a fifth too high. The moduli are Voigt's averages, an upper bound. Neighbours are counted within 1.32 times the cation's usual distance to its three nearest anions, and their means are over the cations. The mean bond length averages each kind of bond's median. The formation energy is from the elements' crystals and molecules, with no correction. The electrons' responses are plain r²SCAN's. The spectrum is of independent electrons on a finer mesh, with the empty bands raised by HSE06's shift. Tauc's line is fitted where α is 30,000 to 200,000 per cm, and no gap is given where it ends well below the cells' lowest transitions. The index is at 633 nm, from ε∞ in a finite field, with that spectrum's dispersion.", "check_against_measurements": {"summary": "Against measurements on dense films and bulk glasses of oxides and oxynitrides, this method's mean error, and its root-mean-square error in a change, were: density 1% low and 5% (45 cases); Young's modulus 18% low and 21% (29 cases); index 1% high and 3% (34 cases); dielectric constant κ 3% low and 37% (76 cases); Tauc gap 13% low and 23% (31 cases, and 1 with no value). Over amorphous materials of all sorts, they were 1% high and 2% for 50 bond lengths, and 1% high and 13% for 53 coordination numbers. No formation energy or thermal conductivity was compared.", "properties": {"density": {"bar": "met", "least_change_taken_as_resolved": "12%"}, "Young's modulus": {"bar": "missed, with an error in a change of 21% (23% among films), against a bar of 11% and 64% for predicting no change", "least_change_taken_as_resolved": "26%"}, "refractive index": {"bar": "missed, with an error in a change of 4.1% among films, against a bar of 3.5% and 19% for predicting no change", "least_change_taken_as_resolved": "7%"}, "dielectric constant κ": {"bar": "missed, with an error in a change of 37% (45% among films), against a bar of 15% and 90% for predicting no change", "least_change_taken_as_resolved": "57%"}, "Tauc gap": {"bar": "missed, with an error in a change of 23%, against a bar of 9% and 39% for predicting no change", "least_change_taken_as_resolved": "26%"}, "mean bond length": {"bar": "missed, with an error in a change of 2.7% among films, against a bar of 2% and 22% for predicting no change", "least_change_taken_as_resolved": "4%"}, "mean coordination number": {"bar": "missed, with an error in a change of 13% (15% among films), against a bar of 10% and 69% for predicting no change", "least_change_taken_as_resolved": "17%"}}}, "atoms_in_the_cell": {"B": 6, "O": 65, "Si": 28}, "density_g_per_cm3": 2.073, "youngs_modulus_gpa": 55.376, "mean_coordination": 3.824, "mean_bond_length_angstrom": 1.586, "formation_energy_ev_per_atom": -2.894, "static_dielectric_constant": 3.483, "refractive_index": 1.439, "tauc_gap_ev": 8.43, "bulk_modulus_gpa": 33.809, "shear_modulus_gpa": 22.565, "electronic_dielectric_constant": 2.051, "hse06_gap_between_levels_at_gamma_ev": 7.403, "failures": [], "structure_from_the_learned_potential": {"cubic_cell_side_angstrom": 11.474, "positions_angstrom": {"B": [[5.338, 2.755, 8.289], [11.075, 2.071, 6.446], [10.959, 1.344, 2.26], [7.602, 1.647, 3.223], [5.279, 4.818, 4.734], [1.818, 10.323, 3.999]], "O": [[7.659, 9.447, 4.909], [4.37, 3.569, 7.82], [4.347, 5.47, 0.747], [9.592, 10.941, 5.769], [0.515, 8.188, 7.007], [9.89, 8.082, 5.011], [7.673, 6.93, 5.694], [5.934, 4.987, 3.562], [0.538, 7.367, 2.974], [10.581, 8.607, 10.687], [1.96, 2.419, 3.967], [7.647, 5.214, 1.714], [2.379, 9.537, 2.991], [5.338, 0.759, 0.218], [4.787, 5.914, 5.41], [8.384, 8.867, 7.344], [4.053, 10.11, 10.622], [5.842, 3.185, 1.489], [2.626, 8.723, 8.781], [7.592, 2.186, 11.319], [4.223, 7.564, 10.676], [5.029, 3.557, 5.207], [1.84, 8.682, 11.212], [1.104, 6.608, 9.038], [2.405, 11.356, 4.628], [8.991, 7.385, 1.001], [1.699, 1.438, 11.4], [6.248, 7.331, 1.034], [10.951, 1.777, 10.055], [0.5, 9.887, 4.15], [6.067, 11.277, 9.326], [8.002, 1.574, 8.796], [2.709, 4.455, 6.072], [3.255, 1.829, 6.124], [2.841, 6.934, 6.982], [0.1, 9.433, 1.476], [11.429, 4.341, 9.618], [7.05, 0.995, 2.158], [0.376, 10.811, 10.634], [8.202, 4.206, 9.608], [10.534, 0.755, 3.421], [0.698, 1.334, 6.074], [3.728, 0.999, 9.647], [3.558, 3.234, 10.979], [7.822, 7.486, 3.177], [7.289, 11.171, 6.976], [7.301, 6.338, 8.117], [2.498, 6.457, 4.374], [0.118, 6.193, 5.375], [9.971, 2.058, 5.66], [6.253, 5.834, 10.418], [1.99, 5.275, 11.126], [2.524, 3.82, 1.822], [5.746, 1.703, 7.512], [11.024, 2.779, 7.596], [1.782, 2.579, 9.044], [8.077, 0.903, 4.248], [0.69, 4.743, 3.365], [0.111, 2.559, 2.19], [11.098, 6.212, 11.309], [9.808, 6.719, 7.258], [8.813, 6.714, 10.045], [7.718, 3.019, 3.256], [10.795, 0.705, 1.064], [5.935, 3.022, 9.484]], "Si": [[4.818, 0.02, 10.336], [3.118, 4.458, 0.462], [6.408, 1.769, 0.884], [8.276, 7.974, 4.611], [5.25, 6.579, 11.451], [7.512, 2.755, 9.81], [1.343, 3.377, 2.83], [3.838, 3.308, 6.308], [9.597, 0.759, 4.761], [7.625, 5.732, 9.582], [0.953, 6.182, 3.996], [0.692, 5.62, 10.252], [8.26, 7.223, 7.178], [0.192, 0.845, 11.173], [0.184, 2.861, 9.06], [3.199, 8.772, 10.314], [6.81, 0.649, 8.147], [6.76, 4.098, 2.495], [7.649, 6.848, 1.722], [1.744, 7.628, 7.95], [9.863, 7.23, 11.138], [2.704, 2.068, 10.275], [3.202, 5.981, 5.75], [10.829, 7.365, 6.174], [0.82, 8.941, 2.818], [8.262, 10.114, 6.266], [0.371, 9.372, 11.354], [2.04, 1.355, 5.184]]}}, "structure_relaxed_by_dft": {"cubic_cell_side_angstrom": 11.485, "positions_angstrom": {"B": [[5.346, 2.755, 8.308], [11.075, 2.077, 6.445], [10.976, 1.354, 2.264], [7.596, 1.642, 3.225], [5.287, 4.823, 4.75], [1.821, 10.346, 3.986]], "O": [[7.672, 9.451, 4.918], [4.371, 3.568, 7.841], [4.355, 5.474, 0.736], [9.606, 10.945, 5.769], [0.519, 8.187, 7.019], [9.908, 8.085, 5.018], [7.693, 6.929, 5.691], [5.932, 4.987, 3.568], [0.556, 7.374, 2.973], [10.591, 8.611, 10.691], [1.991, 2.437, 3.977], [7.648, 5.221, 1.718], [2.369, 9.563, 2.958], [5.332, 0.774, 0.208], [4.798, 5.92, 5.432], [8.392, 8.864, 7.347], [4.042, 10.129, 10.639], [5.835, 3.194, 1.493], [2.624, 8.734, 8.8], [7.598, 2.195, 11.346], [4.226, 7.579, 10.689], [5.03, 3.559, 5.224], [1.838, 8.692, 11.235], [1.104, 6.621, 9.064], [2.4, 11.383, 4.614], [8.995, 7.389, 0.996], [1.703, 1.437, 11.397], [6.252, 7.339, 1.036], [10.961, 1.78, 10.059], [0.499, 9.892, 4.15], [6.066, 11.285, 9.335], [8.009, 1.575, 8.82], [2.716, 4.461, 6.081], [3.25, 1.829, 6.149], [2.841, 6.928, 7.011], [0.081, 9.442, 1.476], [11.444, 4.348, 9.625], [7.041, 0.993, 2.158], [0.377, 10.82, 10.646], [8.209, 4.21, 9.625], [10.535, 0.77, 3.422], [0.69, 1.355, 6.051], [3.733, 1.006, 9.642], [3.561, 3.241, 10.971], [7.838, 7.492, 3.179], [7.319, 11.181, 6.997], [7.313, 6.332, 8.119], [2.509, 6.476, 4.396], [0.123, 6.195, 5.373], [9.96, 2.05, 5.671], [6.265, 5.854, 10.426], [1.983, 5.274, 11.15], [2.55, 3.811, 1.818], [5.755, 1.701, 7.528], [11.036, 2.784, 7.598], [1.777, 2.578, 9.043], [8.079, 0.899, 4.249], [0.722, 4.754, 3.358], [0.132, 2.562, 2.204], [11.103, 6.215, 11.326], [9.822, 6.714, 7.26], [8.826, 6.721, 10.046], [7.712, 3.018, 3.259], [10.816, 0.721, 1.061], [5.943, 3.017, 9.505]], "Si": [[4.815, 0.024, 10.343], [3.128, 4.459, 0.454], [6.402, 1.775, 0.888], [8.292, 7.98, 4.611], [5.255, 6.591, 11.46], [7.523, 2.759, 9.835], [1.368, 3.382, 2.831], [3.84, 3.308, 6.326], [9.598, 0.753, 4.761], [7.635, 5.739, 9.589], [0.969, 6.191, 4.0], [0.691, 5.625, 10.27], [8.271, 7.217, 7.181], [0.193, 0.846, 11.177], [0.178, 2.868, 9.062], [3.197, 8.784, 10.334], [6.823, 0.647, 8.163], [6.761, 4.103, 2.499], [7.655, 6.857, 1.724], [1.745, 7.634, 7.971], [9.869, 7.234, 11.146], [2.706, 2.073, 10.269], [3.213, 5.99, 5.77], [10.847, 7.364, 6.18], [0.816, 8.952, 2.813], [8.278, 10.119, 6.276], [0.364, 9.379, 11.365], [2.046, 1.366, 5.187]]}}, "run_times": ["melt and quench on the learned potential PET-MAD-S 1.6, 6 runs (97 to 102 atoms): 2,787 to 5,733 s each on 4 vCPUs (AMD EPYC, Intel Xeon).", "r²SCAN+rVV10 relaxation in VASP, 6 runs (97 to 102 atoms): 210 to 390 s each on 16 vCPUs (AMD EPYC, Intel Xeon).", "r²SCAN response to a field in VASP, 4 runs (97 to 102 atoms): 854 to 2,209 s each on 16 vCPUs (AMD EPYC, Intel Xeon).", "r²SCAN response to a field in VASP (again, by damped steps, as the Born charges had missed their sum rule), 3 runs (97 to 102 atoms): 1,022 to 3,538 s each on 16 vCPUs (AMD EPYC, Intel Xeon).", "r²SCAN+rVV10 force constants in VASP, 4 runs (97 to 102 atoms): 629 to 827 s each on 16 vCPUs (AMD EPYC, Intel Xeon).", "r²SCAN+rVV10 elastic constants in VASP, 6 runs (97 to 102 atoms): 660 to 965 s each on 16 vCPUs (AMD EPYC, Intel Xeon).", "HSE06 levels in VASP, 4 runs (97 to 102 atoms): 113 to 166 s each on 16 vCPUs (AMD EPYC, Intel Xeon).", "r²SCAN optical spectrum in VASP, 4 runs (97 to 102 atoms): 359 to 608 s each on 16 vCPUs (AMD EPYC, Intel Xeon)."]}